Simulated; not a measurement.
{"formula": "BaAuAl2", "space_group": "R3m", "property": "plasma frequency and Fermi velocity", "method": {"name": "r²SCAN", "program": "The DFT code and BoltzTraP2 26.3.1", "known_error": "In our tests on 28 metals, its plasma frequencies missed the measured ones by 13% in the median and were mostly too high, most of all in the magnets Fe and FeSn, at 1.7 and 2.6 times the measured."}, "notes": ["BoltzTraP2 interpolated the bands from 213 irreducible k-points. The sums over the Fermi surface are at 300 K, without spin–orbit coupling. The plasma frequency is Drude's, unscreened. All electrons are taken to have one mean free path λ, which isn't calculated. Correlations that make electrons heavier are left out."], "values": {"plasma_frequency_eV": 4.01, "rms_fermi_velocity_1e5_m_per_s": 5.29, "resistivity_times_mean_free_path_1e-16_ohm_m2": 18.4, "lowest_plasma_frequency_eV": 3.1, "highest_plasma_frequency_eV": 4.39, "resistivity_times_mean_free_path_along_best_axis_1e-16_ohm_m2": 17.1, "resistivity_times_mean_free_path_along_worst_axis_1e-16_ohm_m2": 21.6}, "structure": {"cell": {"a": 4.443, "c": 18.683}, "sites": [["Ba", "3a", 0, 0, 0], ["Au", "3a", 0, 0, 0.183], ["Al", "3a", 0, 0, 0.5296], ["Al", "3a", 0, 0, 0.8013]], "relaxed_in": "r²SCAN", "starting_structure": "a calculated one from the Alexandria database"}, "ground_state": {"method": "r²SCAN", "program": "dft", "energy_above_hull_meV_per_atom": 67, "magnetic_order": "none"}, "notes_on_the_results": {"notes": ["The plasma frequency is 4.39 eV in the ab plane and 3.10 along c, with a root mean square of 4.01. On their own k-mesh, these sums have 0.59 states per eV and atom at the Fermi level.", "The resistivity times λ is 17.1 × 10⁻¹⁶ Ω m² in the ab plane and 21.6 along c, with a harmonic mean of 18.4.", "The remaining notes are on the crystal's structure and ground state.", "Another structure of this formula, one from Alexandria in space group Cmcm, lies 67 meV per atom below the crystal."]}, "run_times": {"this_property": ["r²SCAN single point with band energies, 3 runs (4 atoms, 500 k-points): from 15 s (bands at 98 k-points) to 28 s (bands at 320 k-points) on 4 vCPUs (Intel Xeon), summing to 60 s.", "BoltzTraP2, band interpolation and Boltzmann transport, 2 runs (4 atoms, 4 bands): 11 s (98 irreducible k-points) and 13 s (213 irreducible k-points) on 4 vCPUs (AMD EPYC).", "Together these used 5.6 vCPU-minutes."]}}